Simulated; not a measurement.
{"material": "SrTiO₃/KTa₀.₅Sb₀.₅O₃ on SrTiO₃(001)", "family": "junctions of perovskite oxides", "design": {"substrate": "SrTiO3", "face": "001", "first": "SrTiO3", "second": "KTa0.5Sb0.5O3"}, "junction": "SrTiO₃/KTa₀.₅Sb₀.₅O₃ on SrTiO₃(001)", "structure": "perovskite", "substrate": "SrTiO₃", "face": "(001)", "method": {"program": "dft", "version": "0.2.0 for most permittivities and relaxations of superlattices", "settings": "PAW at 520 eV. Each layer is relaxed in r²SCAN as a strained bulk crystal. Its band edges are those of a dielectric-dependent hybrid, which is PBE0 with its share of exact exchange set once to the inverse of the layer's electronic permittivity in r²SCAN. r²SCAN adds the shifts from a finer k-mesh and from spin–orbit coupling. The potentials at the atoms of an r²SCAN superlattice line up the two layers, whose middles are held while the interfaces relax, and the barriers are the mean of its two interfaces'."}, "check_against_measurements": {"summary": "The barrier for holes was compared with five measured junctions (Schafranek et al., 2011; Treske et al., 2015; Baniecki et al., 2017; Kim et al., 2019; Hoffmann et al., 2026), which are too few for a verdict. Two of the five are photoemission values that their authors think 0.3 and 0.4 eV too small, and two more junctions were left out since laboratories disagree. Its mean error was 0.58 eV in a value, more than the measured values' mean size of 0.34 eV, and 0.43 eV in a change between two junctions, which beats predicting no change (0.73 eV) only through one of the five. Two barriers calculated as 1.1 eV were measured as 0.16 and 0.30 eV, and one calculated as −0.54 eV as 0.15 eV. HSE06, which hadn't been chosen beforehand, did better on the same five, with 0.37 eV in a value and 0.16 eV in a change. The barrier for electrons did worse than predicting no change, with a mean error of 1.2 eV on six junctions, whose values were derived from valence offsets and gaps, or from tunnelling fits that their authors call underestimates (Kim et al., 2017 and 2019; Cho et al., 2021). Alloys and the gaps are unchecked.", "properties": {"barrier for holes": {"bar": "missed, with too few cases, an error in a change of 0.43 eV, against a bar of 0.35 and 0.73 for predicting no change, and an error in a value of 0.58 eV, against a bar of 0.17", "least_change_taken_as_resolved": "0.75 eV"}}, "failed": {"barrier for electrons": "an error in a change of 0.83 eV, against a bar of 0.13 and 0.27 for predicting no change"}}, "warnings": "An alloy is one small ordered cell, the interfaces are undoped, and the atoms don't vibrate. Whether a layer could be grown, or would relax its strain, separate or take another structure, is untested. Each bulk layer keeps a centre of inversion, so a ferroelectric is calculated unpolarised. The superlattice's free planes can polarise. In five junctions with a titanate, barring their moves in the plane changed the r²SCAN line-up by up to 0.05 eV. Relaxed in the DFT code's r²SCAN, eleven alloys' lattice constants lay from 0.1% below to 0.8% above the interpolated ones, so an alloy's strains can be out by that much. Two B cations in equal amounts are in rock-salt order, whose gap may be far from a random alloy's. The layers share an AO plane at one interface and a BO₂ plane at the other, and the barriers are the mean of the two. Those planes leave no charge even where the cations' valences differ, so any electron gas is left out.", "definitions": "The barrier for electrons is the second layer's conduction edge less the first's, and that for holes is the first's valence edge less the second's. Of the four methods, the last is the result, and the only one that the check against measurements speaks of. The substrate only sets the lattice in the plane. Strain is positive under tension, against a lattice that in an alloy is interpolated linearly between calculated ones.", "barriers_from_the_first_layer_into_the_second_eV": {"r²SCAN": {"electrons": 0.974, "holes": 0.435}, "HSE06": {"electrons": 0.889, "holes": 0.534}, "dielectric-dependent hybrid": {"electrons": 1.125, "holes": 0.916}, "that hybrid with spin–orbit coupling": {"electrons": 1.122, "holes": 0.915}}, "calculated_alignment": "straddling (type I)", "layers": [{"material": "SrTiO₃", "is_an_ordered_model_of_an_alloy": false, "strains_along_the_cell_vectors_in_the_plane_percent": [0.0, 0.0], "principal_strains_in_the_plane_percent": [0.0, 0.0], "strain_along_the_growth_percent": -0.07, "mean_bonds_A": {"Ti–O": 1.955}, "mean_B_O_B_angles_degrees": {"in the plane": 174.8, "across the plane": 172.7}, "electronic_permittivity_r2scan": 5.65, "share_of_exact_exchange": 0.177, "orbitals_of_the_edges_r2scan": {"valence": {"O 2p": 0.995, "Ti 3d": 0.005}, "conduction": {"Ti 3d": 1.0}}, "gap_eV": {"r²SCAN": 2.306, "HSE06": 3.384, "dielectric-dependent hybrid": 3.457, "that hybrid with spin–orbit coupling": 3.447}, "structure_before_relaxing_A": {"symbols": ["O", "O", "O", "O", "O", "O", "O", "O", "O", "O", "O", "O", "Ti", "Ti", "Ti", "Ti", "Sr", "Sr", "Sr", "Sr"], "cell": [[5.524, 0.0, 0.0], [0.0, 5.524, 0.0], [0.0, 0.0, 7.812]], "positions": [[1.2429, 1.5191, -0.195303], [4.0049, 1.2429, 0.195303], [1.5191, 4.2811, -0.195303], [4.2811, 4.0049, 0.195303], [0.276196, 0.0, 1.953], [2.485804, 2.762, 1.953], [1.2429, 1.5191, 4.101303], [4.0049, 1.2429, 3.710697], [1.5191, 4.2811, 4.101303], [4.2811, 4.0049, 3.710697], [-0.276196, 0.0, 5.859], [3.038196, 2.762, 5.859], [0.0, 0.0, 0.0], [2.762, 2.762, 0.0], [0.0, 0.0, 3.906], [2.762, 2.762, 3.906], [2.762, 0.0, 1.953], [0.0, 2.762, 1.953], [2.762, 0.0, 5.859], [0.0, 2.762, 5.859]]}, "structure_after_relaxing_A": {"symbols": ["O", "O", "O", "O", "O", "O", "O", "O", "O", "O", "O", "O", "Ti", "Ti", "Ti", "Ti", "Sr", "Sr", "Sr", "Sr"], "cell": [[5.524, 0.0, 0.0], [0.0, 5.524, 0.0], [0.0, 0.0, 7.806598]], "positions": [[1.380011, 1.382032, 7.718395], [4.142011, 1.379968, 0.088204], [1.381989, 4.144032, 7.718395], [4.143989, 4.141968, 0.088204], [0.123908, 0.000296, 1.95165], [2.638092, 2.762296, 1.95165], [1.380011, 1.382032, 3.991503], [4.142011, 1.379968, 3.815095], [1.381989, 4.144032, 3.991503], [4.143989, 4.141968, 3.815095], [5.400092, -0.000296, 5.854949], [2.885908, 2.761704, 5.854949], [0.0, -0.0, -0.0], [2.762, 2.762, -0.0], [0.0, -0.0, 3.903299], [2.762, 2.762, 3.903299], [2.764419, -0.000317, 1.95165], [-0.002419, 2.761683, 1.95165], [2.759581, 0.000317, 5.854949], [0.002419, 2.762317, 5.854949]]}}, {"material": "KTa₀.₅Sb₀.₅O₃", "is_an_ordered_model_of_an_alloy": true, "strains_along_the_cell_vectors_in_the_plane_percent": [-1.8, -1.8], "principal_strains_in_the_plane_percent": [-1.8, -1.8], "strain_along_the_growth_percent": 0.59, "mean_bonds_A": {"Ta–O": 1.97, "Sb–O": 1.967}, "mean_B_O_B_angles_degrees": {"in the plane": 179.9, "across the plane": 180.0}, "electronic_permittivity_r2scan": 4.12, "share_of_exact_exchange": 0.243, "orbitals_of_the_edges_r2scan": {"valence": {"O 2p": 1.0}, "conduction": {"O 2s": 0.214, "O 2p": 0.133, "Ta 6s": 0.01, "Ta 5d": 0.263, "Sb 5s": 0.378}}, "gap_eV": {"r²SCAN": 3.715, "HSE06": 4.808, "dielectric-dependent hybrid": 5.498, "that hybrid with spin–orbit coupling": 5.484}, "structure_before_relaxing_A": {"symbols": ["O", "O", "O", "O", "O", "O", "O", "O", "O", "O", "O", "O", "Ta", "Sb", "Sb", "Ta", "K", "K", "K", "K"], "cell": [[5.524, 0.0, 0.0], [0.0, 5.524, 0.0], [0.0, 0.0, 8.040941]], "positions": [[1.2429, 1.5191, -0.201048], [4.0049, 1.2429, 0.201048], [1.5191, 4.2811, -0.201048], [4.2811, 4.0049, 0.201048], [0.276167, 0.0, 2.010235], [2.485833, 2.762, 2.010235], [1.2429, 1.5191, 4.221518], [4.0049, 1.2429, 3.819423], [1.5191, 4.2811, 4.221518], [4.2811, 4.0049, 3.819423], [-0.276167, 0.0, 6.030706], [3.038167, 2.762, 6.030706], [0.0, 0.0, 0.0], [2.762, 2.762, 0.0], [0.0, 0.0, 4.020471], [2.762, 2.762, 4.020471], [2.762, 0.0, 2.010235], [0.0, 2.762, 2.010235], [2.762, 0.0, 6.030706], [0.0, 2.762, 6.030706]]}, "structure_after_relaxing_A": {"symbols": ["O", "O", "O", "O", "O", "O", "O", "O", "O", "O", "O", "O", "Ta", "Sb", "Sb", "Ta", "K", "K", "K", "K"], "cell": [[5.524, 0.0, 0.0], [0.0, 5.524, 0.0], [-0.000206, 0.0, 8.000584]], "positions": [[1.382159, 1.383961, 8.000215], [4.140122, 1.382276, 0.000379], [1.383673, 4.141724, 8.000205], [4.141635, 4.140039, 0.000369], [0.000403, -1.2e-05, 1.998149], [2.761494, 2.761988, 2.002143], [1.378019, 1.379724, 4.000671], [4.144262, 1.378039, 3.999923], [1.379532, 4.145961, 4.000661], [4.145775, 4.144276, 3.999913], [5.523391, 1.2e-05, 6.002435], [2.7623, 2.762012, 5.998441], [0.0, -0.0, 0.0], [2.762, 2.762, 0.0], [-0.000103, -0.0, 4.000292], [2.761897, 2.762, 4.000292], [2.762017, 2.9e-05, 2.000142], [-0.00012, 2.762029, 2.00015], [2.761777, -2.9e-05, 6.000442], [-8.6e-05, 2.761971, 6.000434]]}}], "superlattice": {"thicknesses_A": {"KTa₀.₅Sb₀.₅O₃": 22.0, "SrTiO₃": 25.4}, "atoms_held": [1, 3, 6, 8, 11, 14, 17, 20, 23, 26, 29, 31, 34, 36, 39, 42, 45, 48, 51, 53, 56, 59, 63, 66, 70, 73, 76, 79, 82, 85, 89, 92, 95, 98, 102, 105, 108, 111, 115, 118], "structure_before_relaxing_A": {"symbols": ["O", "O", "O", "O", "O", "O", "O", "O", "O", "O", "O", "O", "O", "O", "O", "O", "O", "O", "O", "O", "O", "O", "O", "O", "O", "O", "O", "O", "O", "O", "O", "O", "O", "Ta", "Ta", "Ta", "Sb", "Sb", "Sb", "Sb", "Sb", "Ta", "Ta", "Ta", "K", "K", "K", "K", "K", "K", "K", "K", "K", "K", "K", "O", "O", "O", "O", "O", "O", "O", "O", "O", "O", "O", "O", "O", "O", "O", "O", "O", "O", "O", "O", "O", "O", "O", "O", "O", "O", "O", "O", "O", "O", "O", "O", "O", "O", "O", "O", "O", "O", "O", "Ti", "Ti", "Ti", "Ti", "Ti", "Ti", "Ti", "Ti", "Ti", "Ti", "Ti", "Ti", "Ti", "Sr", "Sr", "Sr", "Sr", "Sr", "Sr", "Sr", "Sr", "Sr", "Sr", "Sr", "Sr", "Sr"], "cell": [[5.524, 0.0, 0.0], [0.0, 5.524, 0.0], [-0.000566, 0.0, 47.37305]], "positions": [[1.381798, 1.383961, 47.37268], [1.382159, 1.383961, 8.000215], [1.381953, 1.383961, 16.000799], [4.139916, 1.382276, 8.000963], [4.13971, 1.382276, 16.001547], [1.383312, 4.141724, 47.372671], [1.383673, 4.141724, 8.000205], [1.383467, 4.141724, 16.000789], [4.141429, 4.140039, 8.000953], [4.141223, 4.140039, 16.001537], [0.000403, 5.523988, 1.998149], [0.000197, 5.523988, 9.998733], [-9e-06, 5.523988, 17.999317], [2.761494, 2.761988, 2.002143], [2.761288, 2.761988, 10.002727], [2.761082, 2.761988, 18.003311], [1.378019, 1.379724, 4.000671], [1.377813, 1.379724, 12.001255], [1.377607, 1.379724, 20.001839], [4.144262, 1.378039, 3.999923], [4.144056, 1.378039, 12.000507], [4.14385, 1.378039, 20.001091], [1.379532, 4.145961, 4.000661], [1.379326, 4.145961, 12.001245], [1.37912, 4.145961, 20.001829], [4.145775, 4.144276, 3.999913], [4.145569, 4.144276, 12.000497], [4.145363, 4.144276, 20.001081], [5.523391, 1.2e-05, 6.002435], [5.523185, 1.2e-05, 14.003019], [2.7623, 2.762012, 5.998441], [2.762094, 2.762012, 13.999025], [2.761888, 2.762012, 21.999609], [-0.0, 0.0, 0.0], [5.523794, 0.0, 8.000584], [5.523588, 0.0, 16.001168], [2.761794, 2.762, 8.000584], [2.761588, 2.762, 16.001168], [5.523897, 0.0, 4.000292], [5.523691, 0.0, 12.000876], [5.523485, 0.0, 20.00146], [2.761897, 2.762, 4.000292], [2.761691, 2.762, 12.000876], [2.761485, 2.762, 20.00146], [2.762017, 2.9e-05, 2.000142], [2.761811, 2.9e-05, 10.000726], [2.761605, 2.9e-05, 18.00131], [5.52388, 2.762029, 2.00015], [5.523674, 2.762029, 10.000734], [5.523468, 2.762029, 18.001318], [2.761777, 5.523971, 6.000442], [2.761571, 5.523971, 14.001026], [5.523914, 2.761971, 6.000434], [5.523708, 2.761971, 14.001018], [5.523502, 2.761971, 22.001602], [1.379445, 1.382032, 23.865052], [1.379445, 1.382032, 31.67165], [1.379445, 1.382032, 39.478248], [4.141444, 1.379968, 24.041459], [4.141445, 1.379968, 31.848057], [4.141445, 1.379968, 39.654655], [4.142011, 1.379968, 0.088204], [1.381422, 4.144032, 23.865052], [1.381422, 4.144032, 31.67165], [1.381422, 4.144032, 39.478248], [4.143422, 4.141968, 24.041459], [4.143423, 4.141968, 31.848057], [4.143423, 4.141968, 39.654655], [4.143989, 4.141968, 0.088204], [0.123342, 0.000296, 25.904905], [0.123342, 0.000296, 33.711503], [0.123342, 0.000296, 41.518101], [2.637525, 2.762296, 25.904905], [2.637525, 2.762296, 33.711503], [2.637525, 2.762296, 41.518101], [1.379444, 1.382032, 27.944758], [1.379445, 1.382032, 35.751356], [1.379445, 1.382032, 43.557954], [4.141445, 1.379968, 27.76835], [4.141445, 1.379968, 35.574948], [4.141445, 1.379968, 43.381546], [1.381422, 4.144032, 27.944758], [1.381422, 4.144032, 35.751356], [1.381422, 4.144032, 43.557954], [4.143423, 4.141968, 27.76835], [4.143423, 4.141968, 35.574948], [4.143423, 4.141968, 43.381546], [5.399526, 5.523704, 22.001606], [5.399526, 5.523704, 29.808204], [5.399525, 5.523704, 37.614802], [5.399526, 5.523704, 45.4214], [2.885342, 2.761704, 29.808204], [2.885341, 2.761704, 37.614802], [2.885342, 2.761704, 45.4214], [5.523434, 0.0, 23.953255], [5.523434, 0.0, 31.759853], [5.523434, 0.0, 39.566451], [2.761433, 2.762, 23.953255], [2.761434, 2.762, 31.759853], [2.761434, 2.762, 39.566451], [2.762, 2.762, -0.0], [5.523434, 0.0, 27.856554], [5.523434, 0.0, 35.663152], [5.523434, 0.0, 43.46975], [2.761434, 2.762, 27.856554], [2.761433, 2.762, 35.663152], [2.761434, 2.762, 43.46975], [2.763852, 5.523683, 25.904905], [2.763852, 5.523683, 33.711503], [2.763852, 5.523683, 41.518101], [5.521015, 2.761683, 25.904905], [5.521015, 2.761683, 33.711503], [5.521015, 2.761683, 41.518101], [2.759014, 0.000317, 22.001606], [2.759014, 0.000317, 29.808204], [2.759014, 0.000317, 37.614802], [2.759014, 0.000317, 45.4214], [0.001853, 2.762317, 29.808204], [0.001853, 2.762317, 37.614802], [0.001853, 2.762317, 45.4214]]}, "structure_after_relaxing_A": {"symbols": ["O", "O", "O", "O", "O", "O", "O", "O", "O", "O", "O", "O", "O", "O", "O", "O", "O", "O", "O", "O", "O", "O", "O", "O", "O", "O", "O", "O", "O", "O", "O", "O", "O", "Ta", "Ta", "Ta", "Sb", "Sb", "Sb", "Sb", "Sb", "Ta", "Ta", "Ta", "K", "K", "K", "K", "K", "K", "K", "K", "K", "K", "K", "O", "O", "O", "O", "O", "O", "O", "O", "O", "O", "O", "O", "O", "O", "O", "O", "O", "O", "O", "O", "O", "O", "O", "O", "O", "O", "O", "O", "O", "O", "O", "O", "O", "O", "O", "O", "O", "O", "O", "Ti", "Ti", "Ti", "Ti", "Ti", "Ti", "Ti", "Ti", "Ti", "Ti", "Ti", "Ti", "Ti", "Sr", "Sr", "Sr", "Sr", "Sr", "Sr", "Sr", "Sr", "Sr", "Sr", "Sr", "Sr", "Sr"], "cell": [[5.524, 0.0, 0.0], [0.0, 5.524, 0.0], [-0.000566, 0.0, 47.37305]], "positions": [[1.389189, 1.388697, 47.278558], [1.382159, 1.383961, 8.000215], [1.380687, 1.382291, 15.994789], [4.139916, 1.382276, 8.000963], [4.142159, 1.382209, 15.999587], [1.387006, 4.134213, 47.278534], [1.383673, 4.141724, 8.000205], [1.380677, 4.141863, 15.9948], [4.141429, 4.140039, 8.000953], [4.142196, 4.141919, 15.99958], [0.015221, 5.524369, 2.015435], [0.000197, 5.523988, 9.998733], [0.006948, 5.524139, 18.002383], [2.746926, 2.762393, 2.000446], [2.761288, 2.761988, 10.002727], [2.754051, 2.762187, 17.989227], [1.377891, 1.378741, 4.003831], [1.377813, 1.379724, 12.001255], [1.396686, 1.360176, 20.02893], [4.145039, 1.378589, 3.992699], [4.144056, 1.378039, 12.000507], [4.126818, 1.360833, 20.00479], [1.377971, 4.145844, 4.003823], [1.379326, 4.145961, 12.001245], [1.397578, 4.165354, 20.029076], [4.145157, 4.145813, 3.99274], [4.145569, 4.144276, 12.000497], [4.127833, 4.162738, 20.004629], [5.520631, 0.000133, 6.005562], [5.523185, 1.2e-05, 14.003019], [2.764248, 2.762131, 6.004571], [2.762094, 2.762012, 13.999025], [2.782144, 2.762355, 21.955981], [-0.003493, 0.000546, 0.045123], [5.523794, 0.0, 8.000584], [5.524272, 7.8e-05, 15.993059], [2.761794, 2.762, 8.000584], [2.761214, 2.762081, 16.000068], [5.523875, 0.000251, 4.016054], [5.523691, 0.0, 12.000876], [5.52314, 0.000271, 19.994197], [2.759928, 2.762258, 3.993727], [2.761691, 2.762, 12.000876], [2.763964, 2.762319, 20.009599], [2.762335, 0.000401, 1.979316], [2.761811, 2.9e-05, 10.000726], [2.761807, 0.000162, 17.987828], [5.522322, 2.762415, 1.979308], [5.523674, 2.762029, 10.000734], [5.523346, 2.76214, 18.000553], [2.761776, 5.52414, 6.001793], [2.761571, 5.523971, 14.001026], [5.523275, 2.762126, 6.001795], [5.523708, 2.761971, 14.001018], [5.524706, 2.762615, 22.07596], [1.407901, 1.358694, 23.962574], [1.379445, 1.382032, 31.67165], [1.384599, 1.372767, 39.484295], [4.124113, 1.364432, 24.025163], [4.141445, 1.379968, 31.848057], [4.151203, 1.385324, 39.641998], [4.134346, 1.391946, -0.041038], [1.406565, 4.165475, 23.962465], [1.381422, 4.144032, 31.67165], [1.372092, 4.139003, 39.484298], [4.121858, 4.163407, 24.025167], [4.143423, 4.141968, 31.848057], [4.138352, 4.151831, 39.641998], [4.132008, 4.135463, -0.041078], [0.066469, 0.000243, 25.908148], [0.123342, 0.000296, 33.711503], [0.096584, 0.000221, 41.5137], [2.692641, 2.762456, 25.91665], [2.637525, 2.762296, 33.711503], [2.665416, 2.762215, 41.506847], [1.388487, 1.37426, 27.928598], [1.379445, 1.382032, 35.751356], [1.370821, 1.385626, 43.514955], [4.152042, 1.390112, 27.800299], [4.141445, 1.379968, 35.574948], [4.139086, 1.371761, 43.404695], [1.374618, 4.137101, 27.92809], [1.381422, 4.144032, 35.751356], [1.385041, 4.153756, 43.514974], [4.137258, 4.150118, 27.801128], [4.143423, 4.141968, 35.574948], [4.152889, 4.13959, 43.404702], [5.493522, 5.524427, 21.963992], [5.414192, 5.524605, 29.811776], [5.399525, 5.523704, 37.614802], [5.465289, 5.524403, 45.419671], [2.871127, 2.762427, 29.812649], [2.885341, 2.761704, 37.614802], [2.820197, 2.762346, 45.40255], [5.534614, 0.001279, 23.971682], [5.523434, 0.0, 31.759853], [5.520481, 0.000397, 39.54511], [2.760578, 2.763266, 23.989859], [2.761434, 2.762, 31.759853], [2.764711, 2.762409, 39.577768], [2.765667, 2.762549, 0.074988], [5.518758, 0.000583, 27.862604], [5.523434, 0.0, 35.663152], [5.528501, 0.000597, 43.424103], [2.766594, 2.762568, 27.867291], [2.761433, 2.762, 35.663152], [2.758051, 2.76261, 43.499912], [2.762185, 5.525764, 25.914887], [2.763852, 5.523683, 33.711503], [2.762942, 5.52453, 41.508432], [5.523252, 2.763822, 25.887059], [5.521015, 2.761683, 33.711503], [5.523907, 2.762543, 41.508269], [2.767851, 0.000743, 22.134004], [2.758943, -0.000671, 29.80871], [2.759014, 0.000317, 37.614802], [2.762594, 0.001067, 45.38787], [0.002599, 2.761301, 29.805124], [0.001853, 2.762317, 37.614802], [-0.003695, 2.763001, 45.387695]]}}, "run_times": ["r²SCAN relaxation of a strained layer in the DFT code, 2 runs (20 atoms): 23 to 38 s each on 16 vCPUs (AMD EPYC).", "r²SCAN bands and permittivity of a strained layer in the DFT code (20 atoms): 263 s on 16 vCPUs (AMD EPYC).", "r²SCAN, HSE06, dielectric-dependent hybrid and spin–orbit levels of a strained layer in the DFT code, 2 runs (20 atoms): 81 to 163 s each on 16 vCPUs (AMD EPYC).", "r²SCAN relaxation of a strained layer in the DFT code, 2 runs (20 atoms): 27 to 34 s each on 16 vCPUs (AMD EPYC).", "r²SCAN bands and permittivity of a strained layer in the DFT code (20 atoms): 71 s on 16 vCPUs (AMD EPYC).", "r²SCAN relaxation of the superlattice (120 atoms): 332 s on 16 vCPUs (Intel Xeon)."]}